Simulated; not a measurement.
{"formula": "AgScF4", "space_group": "P2_1/c", "property": "lattice thermal conductivity", "of": {"temperature_K": 600}, "method": {"name": "the phonons' Boltzmann equation with three-phonon, four-phonon and isotope scattering, and wave-like tunnelling between branches, on forces from r²SCAN", "program": "The DFT code, phono3py 4.13 and FourPhonon 1.3, with our own scripts for the force constants", "known_error": "In our tests near 300 K, some in PBEsol, crystals that were too anharmonic for this method or had imaginary modes came out at 0.3 to 4 times the measured value."}, "notes": ["The crystal is taken as perfectly ordered, and any mixing of its elements on one kind of site, as in a solid solution, would usually lower the conductivity, and greatly if their masses differ widely.", "Wavevectors q are in the reciprocal axes of the conventional cell.", "The remaining notes are on the crystal's structure and ground state.", "r²SCAN puts Cu's and Ag's filled d levels too high, so such a compound's gap is typically 1 to 2 eV too narrow, and can close."], "caution": "Some of these results are doubtful; see the notes after them.", "values": {"conductivity_W_per_m_K": null}, "structure": {"cell": {"a": 5.923, "b": 5.212, "c": 5.621, "beta": 99.41}, "sites": [["Ag", "2a", 0, 0, 0], ["Sc", "2d", 0.5, 0, 0.5], ["F", "4e", 0.1905, 0.1426, 0.3977], ["F", "4e", 0.3978, 0.6931, 0.2809]], "relaxed_in": "r²SCAN", "starting_structure": "a calculated one from the Open Quantum Materials Database"}, "ground_state": {"method": "r²SCAN", "program": "dft", "energy_above_hull_meV_per_atom": 25, "magnetic_order": "none"}, "notes_on_the_results": {"notes": ["The conductivity isn't settled, since in displacements as large as thermal motion's at 600 K the cubic forces are 33.6% of the harmonic ones, and we trust force constants of the lattice at rest only up to 30%. The fitted force constants give no imaginary phonon.", "Its phonons' widths are on average 40.6% of their frequencies, counting none as over 100%, where we trust this perturbation theory only up to 8%. Without four-phonon scattering, whose calculated rates are unsure once they are so high, the mean width would be 19.3%. The solution itself came to 0.95 W/(m K), as a mean over directions. That and the figures below may be far off, and count as no values. In our tests, crystals that were too anharmonic mostly came out at 0.4 to 0.9 times their measured conductivities, but CuI at 4 times. The force constants were fitted to the forces in 118 randomly displaced supercells, with Born charges found by perturbation theory with r²SCAN.", "By direction, the solution came to 0.76 W/(m K) along a, 1.02 along b and 1.06 along c.", "The heat capacity is 2.80 MJ/(m³ K). In displacements as large as classical thermal motion's, the cubic forces are 34% of the harmonic ones. The strongest bonds set that figure, which says little of a loosely held atom. Over all the modes, most of which carry little heat, the phonons' widths are on average 40.6% of their frequencies, and would be 19.3% without four-phonon scattering. Four-phonon collisions make 38% of the scattering of those that carry the heat.", "Half of the heat is carried by phonons below 314 cm⁻¹, and nine tenths below 503, in a spectrum that reaches 627. Half is carried by free paths of over 0.30 nm, in modes that hold 7.2% of the heat capacity. Half is carried by phonons that are faster than 2.6 km/s, and half by those that live longer than 0.11 ps. These medians follow whichever modes still carry the heat, so more scattering can raise them.", "By frequency, in steps of 100 cm⁻¹ from zero, the shares of the heat are 17, 17, 10, 38, 7 and 10%, with 1% above 600. By branch, counted from the lowest at each wavevector, the first 6 carry 0, 1, 1, 4, 3 and 2%, and the other 30 together 88%.", "These are the 8 modes with the largest shares of the heat on this mesh of 729 wavevectors, each with its number of equivalent wavevectors, its frequency, speed and lifetime, and their joint share: branch 4 at q = (1/9, 0, 0), ×2, 24 cm⁻¹, 3.6 km/s, 0.45 ps, 0.3%; branch 36 at q = (0, 0, 1/9), ×2, 576 cm⁻¹, 11 km/s, 0.08 ps, 0.3%; branch 27 at q = (5/9, 2/9, −1/3), ×4, 337 cm⁻¹, 5.8 km/s, 0.12 ps, 0.2%; branch 27 at q = (4/9, 2/9, −1/3), ×4, 336 cm⁻¹, 5.7 km/s, 0.12 ps, 0.2%; branch 32 at q = (0, 0, 1/9), ×2, 471 cm⁻¹, 10 km/s, 0.08 ps, 0.2%; branch 27 at q = (4/9, 1/3, −2/9), ×4, 338 cm⁻¹, 5.8 km/s, 0.12 ps, 0.2%; branch 5 at q = (0, 1/9, 1/9), ×4, 47 cm⁻¹, 3.4 km/s, 0.22 ps, 0.2%; branch 27 at q = (4/9, 1/9, −4/9), ×4, 334 cm⁻¹, 5.3 km/s, 0.13 ps, 0.2%. The modes nearest Γ also stand for the longer waves that the mesh misses, so their shares, and those of the lowest frequencies, depend on the mesh. The four-phonon rates are sampled at random, so the lifetime and share of a mode that is scattered mostly that way can be far off.", "It would be 21% higher without four-phonon scattering, the same with one isotope of each element, and the same by relaxation times. Tunnelling between modes gives 76% of it, or 0.72 W/(m K), which is left out of the shares of the heat above. In grains of 100 nm, whose walls scatter every phonon, it is 0.94 W/(m K), or 99% as much. That includes 0.72 W/(m K) of tunnelling, which was calculated again with the walls' scattering added to the modes' widths. Of the heat in those grains, tunnelling aside, half is carried below 314 cm⁻¹ and nine tenths below 503, and the lowest three branches carry 2%. With tunnelling, the conductivity within such a grain is 0.76 W/(m K) along a, 1.02 along b and 1.06 along c. Tunnelling isn't calculated again for the mean values without four-phonon scattering and with one isotope of each element, but is held at 0.72 W/(m K).", "By the fitted force constants, the lowest optical mode at Γ is 22 cm⁻¹, with 88% of its kinetic energy on Ag; and the lowest mode of the waves that double the cell, at q = (1/2, 1/2, 1/2), is 12 cm⁻¹, with 96% of its kinetic energy on Ag. Under 40 cm⁻¹ the fit can be off by tens of cm⁻¹, and can hide a weak instability. A mode can be low because its atoms are heavy, so these shares needn't show which atom is held most loosely.", "At 600 K its phonons are strongly damped. Heat then also shifts their frequencies, which is left out, and can change the value by a third or more.", "A separate calculation of its harmonic spectrum, by frozen waves, found no imaginary mode at its own wavevectors."]}, "run_times": {"this_property": ["Drawing of randomly displaced supercells: 1 s on 4 vCPUs (AMD EPYC).", "r²SCAN single point, 26 runs: from 6 s to 18 s (both of those: 60 atoms, 6 k-points) on 16 vCPUs, summing to 4.7 min.", "r²SCAN single point, 96 runs: from 6 s (36 atoms, 4 k-points) to 38 s (60 atoms, 4 k-points) on 4 vCPUs, summing to 27 min.", "r²SCAN DFPT permittivity and Born charges with their ground state (12 atoms, 90 k-points, further k-points of its own for the field's response): 20 s on 16 vCPUs (Intel Xeon).", "phono3py and FourPhonon, phonon Boltzmann transport with three-phonon scattering and randomly sampled four-phonon processes, after a fit of force constants to given forces (12 atoms, 729 three-phonon q-points): 6.5 min on 16 vCPUs (AMD EPYC).", "Together these used 4.9 vCPU-hours."]}}